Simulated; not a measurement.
{"formula": "Sr2InReO6", "space_group": "P2_1/c", "property": "lattice thermal conductivity", "of": {"temperature_K": 300}, "method": {"name": "the phonons' Boltzmann equation with three-phonon, four-phonon and isotope scattering but none by spins, and wave-like tunnelling between branches, on forces from r²SCAN", "program": "The DFT code, phono3py 4.13 and FourPhonon 1.3, with our own scripts for the force constants", "known_error": "Our test against measurement left out runs that failed such a check."}, "notes": ["The crystal is taken as perfectly ordered, and any mixing of its elements on one kind of site, as in a solid solution, would usually lower the conductivity, and greatly if their masses differ widely.", "The forces are those of the ferromagnetic state that was calculated, at 0 K. Heat that the spins carry is left out, and so is their scattering of phonons. That scattering would lower the lattice's part, above all where the spins are disordered. In our test at 300 K, MnF₂, MnO and MnTe, and NiO and Fe₂O₃ with a U, came out at 0.7 to 1.4 times their measured conductivities, but Cr₂O₃ at 3.4 times.", "Wavevectors q are in the reciprocal axes of the conventional cell.", "The values leave out spin–orbit coupling.", "The remaining notes are on the crystal's structure and ground state.", "The magnetic orders were compared without spin–orbit coupling, which is strong on Re, and can change which is lowest.", "r²SCAN can choose the wrong magnetic order, or give one to a crystal that really has none."], "caution": "Some of these results are doubtful; see the notes after them.", "values": {"conductivity_W_per_m_K": null}, "structure": {"cell": {"a": 5.714, "b": 5.737, "c": 9.912, "beta": 125.65}, "sites": [["Sr", "4e", 0.2558, 0.0312, 0.7489], ["In", "2a", 0, 0, 0], ["Re", "2d", 0.5, 0, 0.5], ["O", "4e", 0.1964, 0.0126, 0.2628], ["O", "4e", 0.259, 0.7074, 0.0382], ["O", "4e", 0.335, 0.2273, 0.0331]], "relaxed_in": "r²SCAN", "starting_structure": "a calculated one from the Open Quantum Materials Database"}, "ground_state": {"method": "r²SCAN", "program": "dft", "energy_above_hull_meV_per_atom": 37, "magnetic_order": "ferromagnetic"}, "notes_on_the_results": {"notes": ["The conductivity isn't settled, since the fitted force constants miss the harmonic forces by 6.5%, where the limit is 5%. That is a failure of the fit, which in a magnet or a metal can come of the electrons changing their state as the atoms move.", "The fitted force constants miss the cubic forces by 33.6%, where the limit is 25%. That is a failure of the fit, which in a magnet or a metal can come of the electrons changing their state as the atoms move. The solution itself came to 3.18 W/(m K), as a mean over directions. That and the figures below may be far off, and count as no values. The force constants were fitted to the forces in 70 randomly displaced supercells, without the long-range forces of Born charges, for which the crystal's gap in r²SCAN is too narrow.", "By direction, the solution came to 3.21 W/(m K) along a, 2.75 along b and 3.51 along c.", "The heat capacity is 2.61 MJ/(m³ K). In displacements as large as classical thermal motion's, the cubic forces are 19% of the harmonic ones. The strongest bonds set that figure, which says little of a loosely held atom. Over all the modes, most of which carry little heat, the phonons' widths are on average 3.4% of their frequencies. Four-phonon collisions make 7% of the scattering of those that carry the heat.", "Half of the heat is carried by phonons below 59 cm⁻¹, and nine tenths below 159, in a spectrum that reaches 779 and whose widest gap runs from 631 to 706. Half is carried by free paths of over 19 nm, in modes that hold 0.73% of the heat capacity. Half is carried by phonons that are faster than 2.7 km/s, and half by those that live longer than 6.4 ps. These medians follow whichever modes still carry the heat, so more scattering can raise them.", "By frequency, in steps of 50 cm⁻¹ from zero, the shares of the heat are 40, 34, 15, 5, 2 and 1%, with 5% above 300. By branch, counted from the lowest at each wavevector, the first 6 carry 19, 18, 27, 4, 3 and 1%, and the other 54 together 27%.", "These are the 8 modes with the largest shares of the heat on this mesh of 405 wavevectors, each with its number of equivalent wavevectors, its frequency, speed and lifetime, and their joint share: branch 3 at q = (1/9, 0, −2/9), ×2, 46 cm⁻¹, 5.7 km/s, 26 ps, 4.7%; branch 3 at q = (1/9, 0, −1/45), ×2, 44 cm⁻¹, 5.7 km/s, 28 ps, 4.7%; branch 3 at q = (1/9, 1/9, −2/9), ×4, 59 cm⁻¹, 5.6 km/s, 12 ps, 3.3%; branch 3 at q = (0, 1/9, 0), ×2, 36 cm⁻¹, 5.5 km/s, 20 ps, 2.8%; branch 3 at q = (0, 1/9, 1/5), ×4, 62 cm⁻¹, 5.6 km/s, 9.8 ps, 2.7%; branch 3 at q = (0, 0, 1/5), ×2, 50 cm⁻¹, 5.8 km/s, 14 ps, 2.6%; branch 3 at q = (1/9, 1/9, −1/45), ×4, 57 cm⁻¹, 5.5 km/s, 7.8 ps, 2.1%; branch 1 at q = (0, 0, 1/5), ×2, 24 cm⁻¹, 2.9 km/s, 42 ps, 1.9%. The modes nearest Γ also stand for the longer waves that the mesh misses, so their shares, and those of the lowest frequencies, depend on the mesh.", "It would be 7% higher without four-phonon scattering, the same with one isotope of each element, and the same by relaxation times, which treat every collision as resisting the flow. Tunnelling between modes gives 15% of it, or 0.47 W/(m K), which is left out of the shares of the heat above. Our own correction for the longest sound waves, which phono3py's mesh samples poorly, gives 13% of the conductivity. In grains of 100 nm, whose walls scatter every phonon, it is 2.49 W/(m K), or 78% as much. That includes 0.48 W/(m K) of tunnelling, which was calculated again with the walls' scattering added to the modes' widths. Of the heat in those grains, tunnelling aside, half is carried below 72 cm⁻¹ and nine tenths below 190, and the lowest three branches carry 55%. With tunnelling, the conductivity within such a grain is 2.48 W/(m K) along a, 2.28 along b and 2.66 along c. Tunnelling isn't calculated again for the mean values without four-phonon scattering and with one isotope of each element, but is held at 0.47 W/(m K).", "By the fitted force constants, the lowest optical mode at Γ is 84 cm⁻¹, with 50% of its kinetic energy on Sr, 28% on Re, 12% on O and 11% on In; and the lowest mode of the waves that double the cell, at q = (0, 0, 1/2), is 57 cm⁻¹, moving the atoms mostly along a, with 33% of its kinetic energy on Sr, 29% on Re, 21% on In and 17% on O. A mode can be low because its atoms are heavy, so these shares needn't show which atom is held most loosely.", "A separate calculation of its harmonic spectrum, by frozen waves, found no imaginary mode at its own wavevectors.", "The remaining notes are on the crystal's structure and ground state.", "Without a U, the gap in r²SCAN of a compound with moments on an open d shell can be several times too narrow."]}, "run_times": {"this_property": ["Drawing of randomly displaced supercells: 2 s on 4 vCPUs (AMD EPYC).", "r²SCAN single point, 74 runs (spin-polarised): from 58 s (60 atoms, 3×3×3 k-mesh) to 8.4 min (100 atoms, 20 k-points) on 16 vCPUs, summing to 3.3 h.", "phono3py and FourPhonon, phonon Boltzmann transport with three-phonon scattering and randomly sampled four-phonon processes, after a fit of force constants to given forces (20 atoms, 405 three-phonon q-points): 7.4 min on 16 vCPUs (AMD EPYC).", "Together these used 54 vCPU-hours."]}}